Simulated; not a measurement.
{"formula": "Ba2Au3ZnGe4", "space_group": "P-4m2", "property": "Bader charges", "method": {"name": "r²SCAN, with Bader's analysis of the density", "program": "our DFT code", "known_error": "In our tests on over 100 crystals, our DFT code's and VASP's mean charges of an element differed by 0.01 e in the median, and by about 0.3 e at most, in perchlorates, where our DFT code's match a calculation with all the electrons."}, "notes": ["Sites are numbered by element in the order of the structure's list, and are given only where an element's atoms differ by 0.05 e or more.", "A Bader charge is not an oxidation state: in a salt it's usually smaller, and in an alloy it also counts how the atoms share the space.", "Our own script averages the atoms' charges, and gives any maximum of the density on a bond between two like atoms of a non-metal or metalloid to those atoms.", "Electrons between the atoms, as in an electride, count as an atom's unless the density has a maximum there.", "The values leave out spin–orbit coupling."], "structure": {"cell": {"a": 4.569, "c": 10.776}, "sites": [["Ba", "2g", 0, 0.5, 0.2491], ["Au", "1a", 0, 0, 0], ["Au", "2g", 0, 0.5, 0.6251], ["Zn", "1b", 0.5, 0.5, 0], ["Ge", "1c", 0.5, 0.5, 0.5], ["Ge", "1d", 0, 0, 0.5], ["Ge", "2g", 0, 0.5, 0.8715]], "relaxed_in": "r²SCAN", "starting_structure": "a calculated one from the Alexandria database"}, "values": {"mean_charges_e": {"Ba": 1.3, "Au": -0.85, "Zn": 0.19, "Ge": -0.06}, "charges_of_unlike_sites_e": {"Au1": -0.76, "Au2": -0.89, "Ge1": 0.15, "Ge2": 0.15, "Ge3": -0.27}, "mean_basin_volumes_Å3": {"Ba": 25.2, "Au": 25.4, "Zn": 17.0, "Ge": 20.3}}, "ground_state": {"method": "r²SCAN", "program": "our DFT code", "energy_above_hull_meV_per_atom": 20, "magnetic_order": "none"}, "run_times": {"this_property": ["Our DFT code, r²SCAN single point with Bader charges (10 atoms, 384 k-points): 46 s on 4 vCPUs (AMD EPYC)."]}}